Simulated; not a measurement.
{"fragment": "Ru(C6H6)(chd)", "formula": "RuC12H14", "abbreviations": {"chd": "1,3-cyclohexadiene, C6H8", "C6H6": "benzene, C6H6"}, "face": "RuAl(100)", "about": "Part of a network of reactions for the thermal atomic layer deposition of RuAl on itself. The slab was cut from the crystal at rev-vdW-DF2's lattice (a = 2.993 Å), and is 8.8 Å thick, with its lowest 57% of atoms held and Al outermost. In rev-vdW-DF2 it had the lowest surface energy of 8 endings of 5 low-index faces that aren't polar, each in its smallest cell, at chemical potentials midway between those of the film's equilibria with its two neighbouring solids. In rev-vdW-DF2's tests of this slab with Cl, CO and an adatom, a finer k-mesh than the energies' moved an energy of adsorption by up to 0.02 eV (0.9%), a wider cell (where the site was the same) by 0.02 eV (0.9%), and more held layers by 0.02 eV (1.2%), where the percentages are of those energies' mean size.", "method": "Plane-wave PAW DFT. rev-vdW-DF2 made the structures and vibrations, from starts that learned potentials proposed, and r²SCAN+rVV10, optB88-vdW and RPBE are single points on those structures. optB88-vdW is close kin to rev-vdW-DF2, so their agreement shows little, and RPBE has no dispersion, so it binds large fragments too weakly. A star marks what is adsorbed. Each fragment is alone in its cell on a clean face, where a film that grows is crowded and rough. Energies are electronic, with no zero-point energy unless they say so. The slab is Al72Ru54, with its lowest 72 atoms held, in a cell of 1.61 nm² by 30 Å, with a dipole correction. Its k-mesh is 2×2 shifted for structures and 3×3 for energies, which are extrapolated from a Gaussian smearing of 0.2 eV. Each energy had a search for lower electronic states. rev-vdW-DF2's also tested for a magnet, and the other methods have spin only where it found one. Free molecules and solids were relaxed in rev-vdW-DF2 too, in cells and meshes of their own, and each method has one cutoff for them and the slab. Atoms count as bonded within 1.22 times the sum of their covalent radii plus 0.1 Å, and hollows of different stacking aren't told apart. Wavenumbers are with the slab held still, so by the reduced mass the stretch of a bond to one of its atoms is too low, by up to about half where that atom is much the lighter.", "search": "The learned potential PET-MAD relaxed 112 starts, which were made by bringing the free molecule down onto the face, so a form that lies behind a barrier isn't among them. It then tried 96 changes to the lowest. Another learned potential relaxed 144 more starts. DFT relaxed 4 of the proposed structures. Its metal stayed off the slab. ", "known_errors": ["Against 9 binding energies of H, O and small molecules on Ru, Rh and Ir, derived from measurements, the mean absolute error was 0.33 eV (29% of the mean size) in rev-vdW-DF2, 0.49 (43%) in r²SCAN+rVV10, 0.33 (29%) in optB88-vdW and 0.29 (25%) in RPBE. In rev-vdW-DF2, all of them were too strong. RPBE's error is mostly that of NH₃ and two alkanes, which it binds too weakly or not at all. In rev-vdW-DF2, 7 differences between them of over 0.2 eV (0.61 on average) were 25% off, and 100% had the right sign. So rev-vdW-DF2 missed our pass mark (0.2 eV and 25%, with differences under 50% off and 85% right in sign). Trends between faces are barely tested. No measured case had a halogen, a precursor or a large ligand, or was on Mo or a compound.", "In all 26 whole reactions that were checked against tabulated enthalpies (of metal halides, carbonyls and RuO₄), all four methods put the way from the gaseous precursor to the film too far uphill, by a mean 1.6 to 1.9 eV a molecule (47% to 57% of the mean size). Their spread doesn't show this error, and how it's shared among the steps is unknown.", "A random 75 early fragments were searched again, about three times as hard and from another seed. In rev-vdW-DF2 that found a state over 0.1 eV lower (3% of a mean formation energy) in 6 of them, by at most 0.8 eV. The larger ones among them had had about 50 to 65 starts on PET-MAD, where later ones have 112."], "adsorption_energy_eV": {"reaction": "Ru(C6H6)(chd)(g) → Ru(C6H6)(chd)*", "rev-vdW-DF2": -0.63, "r²SCAN+rVV10": -0.68, "optB88-vdW": -0.75, "RPBE": 0.21, "range": "0.96 eV, 169% of their mean size (0.12 eV without RPBE)", "signs": "differ, but only by RPBE's"}, "formation_energy_eV": {"reaction": "Ru(solid) + 12 CH4(g) → Ru(C6H6)(chd)* + 17 H2(g)", "rev-vdW-DF2": 13.13, "r²SCAN+rVV10": 14.74, "optB88-vdW": 12.98, "RPBE": 15.54, "range": "2.56 eV, 18% of their mean size (1.76 eV without RPBE)", "signs": "agree"}, "desorption": {"about": "Whole, by detailed balance with an ideal gas, assuming that every collision sticks with no barrier, on 15 sites a nm². It may react sooner. The adsorbate's atoms vibrate harmonically on a rigid slab, with imaginary modes and those under 50 cm⁻¹ raised to that, which understates the entropy of what is loosely bound.", "°C": [200, 300, 400], "rev-vdW-DF2_zero_point_change_on_adsorbing_eV": -0.0, "free_energy_of_adsorption_at_10_Pa_eV": {"rev-vdW-DF2": [0.7, 0.97, 1.23], "r²SCAN+rVV10": [0.66, 0.92, 1.19], "optB88-vdW": [0.58, 0.85, 1.11]}, "log10_rate_constant_per_s": {"rev-vdW-DF2": [11.1, 12.2, 12.8], "r²SCAN+rVV10": [10.7, 11.8, 12.5], "optB88-vdW": [9.9, 11.1, 12.0], "range": [1.2, 1.1, 0.8]}, "unbound_at_this_structure_or_too_weakly_bound_for_a_rate_in": ["RPBE"]}, "in_rev-vdW-DF2": {"bonded": "no bond to the slab", "bonds_to_the_slab_Å": "none, and the nearest contact is 2.25 Å", "own_bonds_Å": {"Ru1–C2": 2.14, "Ru1–C4": 2.13, "C2–C4": 1.43, "Ru1–C6": 2.16, "C4–C6": 1.44, "C6–C8": 1.52, "C8–C11": 1.54, "Ru1–C14": 2.17, "C2–C14": 1.44, "C11–C14": 1.52, "Ru1–C16": 2.26, "Ru1–C18": 2.22, "C16–C18": 1.42, "Ru1–C20": 2.22, "C18–C20": 1.43, "Ru1–C22": 2.22, "C20–C22": 1.42, "Ru1–C24": 2.25, "C22–C24": 1.42, "Ru1–C26": 2.23, "C16–C26": 1.42, "C24–C26": 1.42}, "bader_charge_e": -0.13, "bader_charges_e": {"Ru1": 0.63, "C2": -0.11, "C4": -0.14, "C6": -0.14, "C8": 0.06, "C11": 0.06, "C14": -0.1, "C16": -0.09, "C18": -0.08, "C20": -0.09, "C22": -0.08, "C24": -0.08, "C26": -0.07}, "work_function_eV": {"clean": 3.39, "with_it": 3.04}, "largest_move_of_a_slab_atom_Å": 0.01, "wavenumbers_cm-1": "21 27 34 38 42 51 69 107 113 152 231 307 353 361 379 395 425 431 449 511 571 599 604 618 632 774 791 820 822 830 844 849 864 877 892 907 911 928 965 967 987 991 994 995 1012 1045 1070 1113 1117 1125 1128 1156 1215 1234 1277 1300 1311 1365 1374 1397 1406 1419 1421 1427 1445 1477 1486 2843 2865 2895 2945 2965 3017 3028 3040 3054 3068 3079 3085 3097 3112", "poses_and_their_eV_above_it_on_the_structures_mesh": [["no bond to the slab", 0.0], ["C to 1 Al (×3)", 0.01]], "structure_Å": "Ru1 0.00 0.00 4.55; C2 -2.03 0.70 4.57; H3 -2.28 1.71 4.88; C4 -1.62 0.41 3.23; H5 -1.54 1.18 2.46; C6 -1.21 -0.96 3.04; H7 -0.62 -1.19 2.14; C8 -2.06 -2.09 3.58; H9 -1.50 -3.04 3.51; H10 -2.97 -2.22 2.95; C11 -2.45 -1.79 5.04; H12 -2.03 -2.56 5.71; H13 -3.55 -1.83 5.17; C14 -1.93 -0.43 5.46; H15 -2.03 -0.21 6.53; C16 1.99 0.65 3.70; H17 2.23 0.98 2.69; C18 2.03 -0.73 4.02; H19 2.28 -1.46 3.23; C20 1.70 -1.20 5.32; H21 1.72 -2.26 5.56; C22 1.32 -0.24 6.31; H23 1.03 -0.58 7.30; C24 1.27 1.14 6.00; H25 0.94 1.86 6.76; C26 1.56 1.58 4.68; H27 1.48 2.64 4.43"}, "run_times": ["a search for a fragment's poses with the learned potential PET-MAD (153 atoms): 1,210 s on 16 vCPUs (AMD EPYC).", "relaxations with a learned potential, and not DFT (153 atoms): 35 s on one shared H100.", "rev-vdW-DF2 relaxation of a slab, 5 runs (126 to 153 atoms): 84 to 1,196 s each on 16 vCPUs (AMD EPYC).", "rev-vdW-DF2 single point on a slab, with a search for lower electronic states, 4 runs (126 to 153 atoms): 59 to 556 s each on 16 vCPUs (AMD EPYC).", "r²SCAN+rVV10 single point on a slab, with a search for lower electronic states, 2 runs (126 to 153 atoms): 262 to 273 s each on 16 vCPUs (AMD EPYC).", "optB88-vdW single point on a slab, with a search for lower electronic states, 2 runs (126 to 153 atoms): 100 to 163 s each on 16 vCPUs (AMD EPYC).", "RPBE single point on a slab, with a search for lower electronic states, 2 runs (126 to 153 atoms): 68 to 111 s each on 16 vCPUs (AMD EPYC).", "rev-vdW-DF2 force constants of an adsorbate by finite differences in the DFT code, 5 runs (153 atoms): 1,125 to 2,047 s each on 16 vCPUs (AMD EPYC)."]}